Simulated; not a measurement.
{"formula": "Co2Al2Ge", "space_group": "P-3m1", "property": "optical response and colour of a metal", "method": {"name": "r²SCAN", "program": "dft", "known_error": "In our tests on 21 metals, its reflectance near 633 nm missed the measured one by 4 percentage points in the median, but by 19 to 28 in copper, TiN and AuAl₂, and in an earlier test by 38 in VN."}, "notes": ["The spectrum is that of independent particles, without local fields or spin–orbit coupling. The free electrons' damping isn't calculated, but taken as 0.1 eV. The transitions between bands are smeared by 0.1 eV, and their lifetimes, which would smooth peaks and dips, are left out.", "A reflectance is a flat surface's at normal incidence, and the colour is that of its mirror reflection in daylight. They and ε are means over polarisations. The film is free-standing and has that mean ε, and the sunlight is AM1.5G. The sphere is far smaller than the wavelength, and a value for a range is a mean over photon energy. The dip is the lowest clear local minimum from 390 to 750 nm, and its place is only rough.", "The lowest plasmon is taken as the first energy at which ε₁ rises through zero with an ε₂ under 2, or under 5 if that zero is sharp. The strongest peak of energy loss can lie far higher. Over 8 eV ε₁ often grazes zero, so the plasmon can be many eV wide, and another zero could have counted. Its energy hasn't been tested against measurement.", "The remaining notes are on the crystal's structure and ground state.", "r²SCAN puts the magnetic metals Cr, Fe and Co too low in energy beside many of their compounds, so one that has been made can seem unstable, most of all where that element is among its competing phases."], "values": {"unscreened_plasma_energy_of_free_electrons_eV": 4.83, "least_unscreened_plasma_energy_over_polarisations_eV": 3.79, "polarisation_of_plasmon_and_onset": "across c", "lowest_plasmon_eV": 18.89, "interband_onset_eV": null, "reflectance_percent": {"450 nm": 35, "550 nm": 40, "633 nm": 44, "650 nm": 43}, "permittivity_at_633_nm": {"ε1": 2.8, "ε2": 13}, "dip_in_reflectance": {"wavelength_nm": 470, "reflectance_percent": 33}, "interband_ε2": {"0.5 eV": 37, "0.75 eV": 21, "1 eV": 10, "1.25 eV": 15, "1.5 eV": 15, "2 eV": 13, "3 eV": 10, "5 eV": 12}, "colour_CIELAB": {"L*": 70, "a*": 3, "b*": 7, "C*": 8}, "sunlight_absorbed_by_an_opaque_piece_percent": 50, "daylight_through_a_10_nm_film_percent": 38, "width_of_hyperbolic_range_eV": 0.0, "absorption_of_a_small_sphere_in_water_um2_per_um3": {"400 to 700 nm": 16, "700 to 1350 nm": 8.6}, "mean_interband_ε2_from_800_to_2500_nm": 17}, "structure": {"cell": {"a": 3.944, "c": 4.907}, "sites": [["Co", "2d", "1/3", "2/3", 0.1412], ["Al", "2d", "1/3", "2/3", 0.6409], ["Ge", "1a", 0, 0, 0]], "relaxed_in": "r²SCAN", "starting_structure": "a calculated one from the Alexandria database"}, "ground_state": {"method": "r²SCAN", "program": "dft", "energy_above_hull_meV_per_atom": 122, "magnetic_order": "none"}, "notes_on_the_results": {"notes": ["The free electrons' plasma energy is 4.83 eV (5.3 across c and 3.8 along c). The plasmon is given for light polarised across c, where the crystal conducts best. That polarisation's ε₁ first rises through zero at 1.78 eV, but with an ε₂ of 12 that is too damped to count as a plasmon. The lowest zero that is sharp, or has little loss, is the plasmon at 18.89 eV.", "Up to 8 eV, the mean ε₂ of the transitions between bands has local peaks of 16 at 1.4 eV and 14 at 4.4 eV. For light polarised across c, the ε₂ of the transitions between bands is already over 1 at 0.3 eV, the lowest energy that is looked at, so no onset is given. A clear window, in which it stays under 1 just above the plasmon, is looked for only where the plasmon lies under 5 eV.", "Between 0.5 and 5 eV, a small sphere of it in water absorbs with its most prominent peak at 2.36 eV, where its cross-section for each volume is 19 μm² per μm³ and ε is 2.1 + 9.1i for the polarisation that absorbs most. By 5 eV that cross-section has risen further, to 41. The sphere's plasmon needs ε₁ near −3.5 and a small ε₂.", "From 1.04 eV to 1.78 eV, ε₁ is negative for one polarisation and positive for another, and that is the widest of several such stretches. But to count as hyperbolic it has to be larger in size than ε₂ in both, and no such range is 0.05 eV wide. Within that stretch it comes nearest at 1.15 eV, where ε is −4.9 + 14i across c and 4.3 + 14i along c."]}, "run_times": {"this_property": ["r²SCAN single point with independent-particle optics (5 atoms, 972 k-points, 32 empty bands): 2.5 min on 4 vCPUs (AMD EPYC)."]}}